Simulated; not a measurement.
{"material": "amorphous SiO₂/largely crystalline HfO₂ with an oxide layer of 75% Sr and 25% Mo", "family": "dipole layers between amorphous silica and largely crystalline hafnia", "design": {"dopant": "Sr", "codopant": "Mo", "share": 25}, "added_cations_1e14_per_cm2": {"Mo": 1.81, "Sr": 5.44}, "method": "Learned potentials made this structure. NEP89 quenched the two films, and PET-MAD relaxed them, and then, with every mass set to 25 u, melted the middle of the stack at 5000 K, held it at 3200 K for 4.5 ps, cooled it to 1400 K in 9 ps and then to 100 K, and relaxed it. r²SCAN at 500 eV (PAW, Γ point, dipole correction) then relaxed it for up to 12 steps, towards 0.12 eV/Å. Atoms tagged 0 stayed where the potentials put them, and those tagged 2 moved as one body. The undoped stacks' and crystalline oxides' values were calculated beforehand in the DFT code, with the same PAW files. A threshold shift is the vacuum step of a blank, which is the same stack with a layer of HfO₂, less this stack's.", "check_against_measurements": "This method missed its check: for six elements, differences between mean shifts were 0.32 V off, where 0.25 was allowed and predicting no change gives 0.44. That supports a large change's direction, and not its size. The other quantities are unchecked. No measured shift was compared for Mo. Measured with Sr alone, in other stacks: the most negative of five caps of unknown dose (Kirsch et al., Applied Physics Letters, 2008), whose shifts were 0.25 to 0.6 V in size (Sivasubramani et al., VLSI Symposium 2007).", "limits": "There is no silicon channel, gate metal or fixed charge, and the layer was put at the interface by hand. The potentials have no explicit long-range electrostatics. PET-MAD's energies favour large dipoles more than r²SCAN's do, so it probably exaggerates differences between layers. The slab's free faces can set its gap. The melt's height is fixed by an assumed volume for each oxide, which the added thickness mostly repeats.", "note": "This is one small glass. Its step scatters from glass to glass by 0.6 to 1.2 V, depending on the layer, so only the mean of many is a prediction. A state's shares are as the DFT code divides it among the atoms, and another division would give other shares.", "zero_of_the_shifts": "The blank only adds HfO₂ to HfO₂, which should shift nothing, yet its vacuum step lies 0.26 ± 0.05 V from that of the stack with no layer, for an unknown cause. So the zero of these shifts is unsure by about that much, and those from the blank were mostly more negative than the measured ones.", "threshold_shift_of_all_cells_V": {"mean": -0.851, "standard_error": 0.081, "cells": 127, "mean_from_the_stack_with_no_layer": -0.588}, "r2SCAN": {"vacuum_step_hafnia_less_silica_eV": -0.855, "slab_gap_eV": 2.894, "highest_filled_state_shares": {"Si": 0.0, "O": 0.95, "Hf": 0.04, "Sr": 0.0, "Mo": 0.0}, "lowest_empty_state_shares": {"Si": 0.0, "O": 0.39, "Hf": 0.03, "Sr": 0.02, "Mo": 0.56}, "threshold_shift_V": -1.547, "largest_force_left_eV_per_angstrom": 0.068, "dopants": {"Mo": {"effective_coordination_number": 4.41, "oxygen_bond_angstrom": 1.823, "share_of_its_oxygens_on_Si": 0.0, "share_of_its_oxygens_on_Hf": 0.6}, "Sr": {"effective_coordination_number": 5.06, "oxygen_bond_angstrom": 2.53, "share_of_its_oxygens_on_Si": 0.43, "share_of_its_oxygens_on_Hf": 0.43}}, "Si_O_Si_bridges": 45, "oxygens_on_one_Si": 6, "O_O_bonds": 0}, "structure_from_the_learned_potentials": {"cell_angstrom": [10.5, 10.5, 29.0], "elements": "Si O O O O O Si Si Si O O Si O O O O Si O Si O O Si Si O O O Si O O Si O O Si Si O Si O Si O O Si Si Si O O O O O Si O O O O O O O O O Si O O O Si O Si O Si O O O Si O Hf Hf Hf O O O O O O O O O O O O Hf Hf Hf O O Hf Hf Hf O Hf Hf O Hf Hf O O O O O Hf O O O Hf Hf O Hf O O O Hf O Hf O O O O O O O O Hf O O O O O O Hf Hf Hf O Hf O O O O Sr Sr O O Sr Sr O O O Mo O Sr O O O O O Mo O Sr", "tags": "11100010111010010101100000010100011110001100100101010010101101101001010122221122211221111112112221212121112211112111221221111222221221212221112211111111111111111111", "positions_angstrom": [[9.636, 5.39, 11.112], [9.105, 4.969, 9.645], [4.925, 10.09, 10.043], [1.648, 9.165, 5.482], [3.771, 7.743, 5.105], [7.476, 1.032, 5.746], [3.422, 2.615, 12.432], [8.667, 5.42, 8.159], [5.31, 7.905, 12.908], [0.6, 0.705, 12.507], [5.828, 4.202, 10.861], [5.131, 8.196, 5.892], [0.69, 8.612, 11.745], [7.151, 5.95, 8.039], [3.136, 3.356, 7.048], [6.573, 8.314, 12.008], [9.757, 3.975, 6.136], [9.88, 2.72, 15.372], [4.71, 3.02, 7.02], [4.212, 2.211, 11.049], [1.952, 4.228, 9.275], [0.182, 9.459, 6.098], [2.316, 7.725, 5.801], [6.136, 0.165, 7.768], [9.752, 8.157, 5.761], [8.655, 4.036, 7.325], [6.038, 0.501, 6.208], [2.438, 10.122, 10.702], [9.465, 2.635, 5.331], [2.053, 4.607, 10.83], [4.958, 1.707, 6.082], [1.26, 6.576, 5.382], [10.224, 6.617, 5.946], [3.742, 9.166, 10.65], [4.368, 3.872, 13.052], [5.439, 2.765, 10.134], [1.98, 6.689, 15.728], [5.891, 5.716, 7.05], [1.317, 1.88, 8.349], [0.708, 3.971, 6.853], [6.295, 0.161, 9.379], [4.81, 4.979, 11.91], [0.189, 0.71, 8.508], [9.818, 6.382, 7.518], [8.912, 9.349, 12.274], [0.458, 9.828, 7.674], [9.933, 0.17, 5.383], [6.64, 1.666, 10.037], [9.016, 1.282, 6.099], [2.036, 3.354, 11.905], [6.062, 6.858, 5.876], [10.486, 0.344, 10.077], [9.345, 1.273, 7.72], [4.539, 5.926, 7.941], [3.586, 7.826, 9.734], [2.402, 7.455, 7.411], [9.16, 6.923, 11.292], [9.585, 5.311, 5.208], [0.931, 10.18, 11.331], [3.468, 5.357, 11.081], [4.741, 8.423, 7.462], [4.042, 8.627, 12.165], [9.794, 7.99, 12.358], [5.104, 2.772, 8.564], [7.444, 9.636, 11.689], [5.697, 9.625, 5.385], [1.774, 3.389, 7.918], [0.805, 5.545, 11.21], [5.662, 4.224, 6.45], [5.288, 6.263, 12.758], [3.788, 7.325, 8.218], [7.502, 9.799, 10.04], [4.416, 4.407, 23.456], [7.916, 9.659, 23.474], [6.166, 1.742, 22.359], [7.916, 0.627, 22.081], [2.686, 2.311, 20.163], [6.567, 4.342, 19.446], [6.168, 8.365, 23.843], [4.417, 3.154, 21.871], [7.92, 8.409, 21.888], [6.019, 7.138, 20.17], [2.592, 7.392, 20.259], [6.164, 5.554, 23.888], [6.163, 0.308, 23.895], [3.156, 9.059, 15.962], [1.985, 3.667, 15.435], [2.7, 0.713, 18.67], [4.711, 3.256, 19.645], [4.235, 8.493, 19.842], [6.209, 9.705, 20.042], [4.416, 0.626, 22.074], [7.865, 8.467, 19.658], [0.84, 8.72, 19.738], [4.416, 9.661, 23.47], [0.916, 0.628, 22.074], [0.916, 4.408, 23.461], [5.969, 6.056, 18.388], [4.419, 8.406, 21.887], [8.074, 2.978, 19.634], [7.915, 4.406, 23.459], [1.219, 2.049, 17.985], [2.666, 0.311, 23.892], [6.922, 8.908, 17.788], [7.561, 1.622, 18.009], [4.212, 9.827, 18.282], [2.668, 6.997, 22.368], [9.663, 3.115, 23.834], [9.707, 1.848, 20.247], [8.058, 6.654, 18.375], [0.59, 3.723, 16.801], [0.732, 3.094, 19.802], [9.669, 8.367, 23.844], [6.024, 0.358, 18.401], [6.07, 6.568, 16.391], [2.535, 10.004, 20.23], [7.917, 5.882, 22.076], [9.666, 1.745, 22.363], [4.448, 1.83, 18.264], [9.668, 6.998, 22.369], [2.668, 5.555, 23.889], [5.674, 0.005, 16.374], [6.892, 2.796, 15.494], [0.692, 7.457, 18.04], [10.043, 5.48, 16.524], [2.668, 3.115, 23.826], [0.912, 3.155, 21.877], [9.667, 0.31, 23.895], [2.666, 1.744, 22.357], [7.916, 3.155, 21.874], [1.147, 4.636, 18.559], [9.666, 5.555, 23.889], [0.918, 5.88, 22.075], [4.408, 7.387, 18.12], [0.917, 8.405, 21.887], [9.927, 5.881, 18.653], [0.916, 9.662, 23.47], [6.167, 6.997, 22.367], [6.165, 3.113, 23.828], [5.147, 8.552, 16.549], [9.817, 7.18, 20.251], [4.45, 4.633, 18.209], [4.418, 5.88, 22.07], [2.666, 8.367, 23.841], [8.466, 7.532, 15.947], [5.562, 0.685, 14.222], [7.032, 0.498, 12.405], [9.551, 4.413, 20.011], [9.002, 1.894, 11.761], [4.228, 4.527, 15.797], [9.313, 4.272, 12.2], [0.382, 9.024, 15.524], [1.53, 9.717, 17.926], [1.604, 8.251, 16.48], [5.46, 8.45, 14.41], [0.47, 5.217, 14.044], [9.5, 9.547, 19.473], [9.798, 7.275, 13.778], [9.169, 3.28, 17.764], [3.33, 1.505, 13.546], [6.223, 1.922, 20.183], [8.309, 2.129, 16.296], [8.49, 0.524, 15.705], [1.229, 0.944, 14.771]]}, "structure_after_r2SCAN": {"cell_angstrom": [10.5, 10.5, 29.0], "elements": "Si O O O O O Si Si Si O O Si O O O O Si O Si O O Si Si O O O Si O O Si O O Si Si O Si O Si O O Si Si Si O O O O O Si O O O O O O O O O Si O O O Si O Si O Si O O O Si O Hf Hf Hf O O O O O O O O O O O O Hf Hf Hf O O Hf Hf Hf O Hf Hf O Hf Hf O O O O O Hf O O O Hf Hf O Hf O O O Hf O Hf O O O O O O O O Hf O O O O O O Hf Hf Hf O Hf O O O O Sr Sr O O Sr Sr O O O Mo O Sr O O O O O Mo O Sr", "tags": "11100010111010010101100000010100011110001100100101010010101101101001010122221122211221111112112221212121112211112111221221111222221221212221112211111111111111111111", "positions_angstrom": [[9.622, 5.343, 11.095], [9.105, 4.925, 9.627], [4.974, 10.056, 10.024], [1.648, 9.165, 5.482], [3.771, 7.743, 5.105], [7.476, 1.032, 5.746], [3.431, 2.583, 12.397], [8.667, 5.42, 8.159], [5.423, 7.848, 12.759], [0.678, 0.576, 12.534], [5.85, 4.18, 10.818], [5.131, 8.196, 5.892], [0.719, 8.559, 11.596], [7.151, 5.95, 8.039], [3.136, 3.356, 7.048], [6.635, 8.231, 11.787], [9.757, 3.975, 6.136], [10.238, 2.232, 15.125], [4.71, 3.02, 7.02], [4.202, 2.213, 10.998], [1.955, 4.238, 9.256], [0.182, 9.459, 6.098], [2.316, 7.725, 5.801], [6.136, 0.165, 7.768], [9.752, 8.157, 5.761], [8.655, 4.036, 7.325], [6.038, 0.501, 6.208], [2.488, 10.119, 10.685], [9.465, 2.635, 5.331], [2.055, 4.586, 10.809], [4.958, 1.707, 6.082], [1.26, 6.576, 5.382], [10.224, 6.617, 5.946], [3.78, 9.16, 10.633], [4.385, 3.838, 13.004], [5.462, 2.734, 10.117], [2.426, 6.472, 15.478], [5.891, 5.716, 7.05], [1.317, 1.88, 8.349], [0.708, 3.971, 6.853], [6.334, 0.15, 9.367], [4.825, 4.937, 11.852], [0.189, 0.71, 8.508], [9.818, 6.382, 7.518], [8.944, 9.281, 12.258], [0.458, 9.828, 7.674], [9.933, 0.17, 5.383], [6.639, 1.635, 10.031], [9.016, 1.282, 6.099], [2.041, 3.335, 11.888], [6.062, 6.858, 5.876], [10.523, 0.32, 10.063], [9.345, 1.273, 7.72], [4.539, 5.926, 7.941], [3.596, 7.81, 9.734], [2.402, 7.455, 7.411], [9.155, 6.887, 11.201], [9.585, 5.311, 5.208], [0.961, 10.148, 11.27], [3.464, 5.34, 11.065], [4.741, 8.423, 7.462], [4.115, 8.622, 12.145], [9.85, 7.933, 12.239], [5.104, 2.772, 8.564], [7.516, 9.576, 11.578], [5.697, 9.625, 5.385], [1.774, 3.389, 7.918], [0.801, 5.511, 11.184], [5.662, 4.224, 6.45], [5.326, 6.213, 12.679], [3.788, 7.325, 8.218], [7.571, 9.774, 9.942], [4.699, 4.078, 23.187], [8.199, 9.331, 23.205], [6.449, 1.414, 22.09], [8.199, 0.299, 21.812], [2.96, 1.992, 19.909], [6.872, 4.027, 19.105], [6.45, 8.036, 23.574], [4.7, 2.825, 21.602], [8.202, 8.08, 21.62], [6.286, 6.813, 19.897], [2.872, 7.059, 19.988], [6.447, 5.226, 23.619], [6.446, -0.02, 23.626], [3.424, 8.944, 15.733], [2.184, 3.575, 15.147], [2.998, 0.431, 18.442], [4.998, 2.986, 19.378], [4.501, 8.168, 19.589], [6.506, 9.396, 19.845], [4.699, 0.298, 21.805], [8.153, 8.156, 19.427], [1.123, 8.414, 19.501], [4.698, 9.333, 23.202], [1.198, 0.299, 21.806], [1.199, 4.08, 23.192], [6.269, 5.782, 18.115], [4.701, 8.078, 21.618], [8.36, 2.671, 19.363], [8.197, 4.078, 23.19], [1.546, 1.744, 17.694], [2.949, -0.018, 23.623], [7.19, 8.632, 17.587], [7.843, 1.296, 17.766], [4.514, 9.543, 18.06], [2.95, 6.668, 22.099], [9.945, 2.786, 23.565], [9.999, 1.544, 19.968], [8.355, 6.378, 18.117], [0.846, 3.414, 16.522], [1.016, 2.781, 19.526], [9.952, 8.039, 23.575], [6.298, 0.086, 18.239], [6.347, 6.384, 16.141], [2.822, 9.683, 19.981], [8.199, 5.554, 21.807], [9.948, 1.417, 22.094], [4.728, 1.552, 18.031], [9.95, 6.67, 22.1], [2.951, 5.227, 23.62], [6.031, -0.211, 16.193], [7.512, 2.101, 14.94], [1.036, 7.153, 17.787], [10.324, 5.184, 16.279], [2.95, 2.787, 23.558], [1.194, 2.826, 21.608], [9.95, -0.018, 23.627], [2.949, 1.416, 22.088], [8.198, 2.827, 21.605], [1.421, 4.323, 18.283], [9.949, 5.227, 23.62], [1.2, 5.551, 21.806], [4.652, 7.1, 17.833], [1.199, 8.077, 21.618], [10.228, 5.596, 18.382], [1.199, 9.333, 23.201], [6.45, 6.669, 22.098], [6.448, 2.784, 23.559], [5.447, 8.355, 16.343], [10.119, 6.868, 19.987], [4.718, 4.387, 17.983], [4.7, 5.552, 21.801], [2.949, 8.039, 23.572], [8.757, 7.488, 15.778], [5.552, 0.544, 14.099], [7.052, 0.394, 12.342], [9.82, 4.103, 19.692], [9.063, 1.87, 12.591], [4.204, 4.795, 15.614], [9.328, 4.272, 12.234], [0.712, 8.667, 15.302], [1.802, 9.444, 17.685], [1.956, 8.002, 16.283], [5.674, 8.354, 14.252], [0.697, 5.179, 13.878], [9.785, 9.229, 19.203], [9.936, 7.183, 13.635], [9.466, 2.878, 17.449], [3.39, 1.414, 13.44], [6.504, 1.63, 19.918], [8.723, 1.562, 16.098], [9.11, -0.087, 15.768], [1.537, 0.522, 14.719]]}, "run_times": ["melt and quench of 2 cells with the learned potential PET-MAD, 64 runs (164 atoms): 2,013 to 4,847 s each on 4 vCPUs (AMD EPYC, Intel Xeon).", "r²SCAN relaxation, 128 runs (164 atoms): 104 to 1,006 s each on 16 vCPUs (AMD EPYC, Intel Xeon).", "HSE06 single point, 4 runs (164 atoms): 482 to 941 s each on 16 vCPUs (AMD EPYC, Intel Xeon)."]}